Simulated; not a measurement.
{"material": "amorphous SiO₂/largely crystalline HfO₂ with an oxide layer of 50% Ce and 50% Sr", "family": "dipole layers between amorphous silica and largely crystalline hafnia", "design": {"dopant": "Sr", "codopant": "Ce", "share": 50}, "added_cations_1e14_per_cm2": {"Ce": 3.63, "Sr": 3.63}, "method": "Learned potentials made this structure. NEP89 quenched the two films, and PET-MAD relaxed them, and then, with every mass set to 25 u, melted the middle of the stack at 5000 K, held it at 3200 K for 4.5 ps, cooled it to 1400 K in 9 ps and then to 100 K, and relaxed it. r²SCAN at 500 eV (PAW, Γ point, dipole correction) then relaxed it for up to 12 steps, towards 0.12 eV/Å. Atoms tagged 0 stayed where the potentials put them, and those tagged 2 moved as one body. The undoped stacks' and crystalline oxides' values were calculated beforehand in the DFT code, with the same PAW files. A threshold shift is the vacuum step of a blank, which is the same stack with a layer of HfO₂, less this stack's.", "check_against_measurements": "This method missed its check: for six elements, differences between mean shifts were 0.32 V off, where 0.25 was allowed and predicting no change gives 0.44. That supports a large change's direction, and not its size. The other quantities are unchecked. No measured shift was compared for Ce. Measured with Sr alone, in other stacks: the most negative of five caps of unknown dose (Kirsch et al., Applied Physics Letters, 2008), whose shifts were 0.25 to 0.6 V in size (Sivasubramani et al., VLSI Symposium 2007).", "limits": "There is no silicon channel, gate metal or fixed charge, and the layer was put at the interface by hand. The potentials have no explicit long-range electrostatics. PET-MAD's energies favour large dipoles more than r²SCAN's do, so it probably exaggerates differences between layers. The slab's free faces can set its gap. The melt's height is fixed by an assumed volume for each oxide, which the added thickness mostly repeats.", "note": "This is one small glass. Its step scatters from glass to glass by 0.6 to 1.2 V, depending on the layer, so only the mean of many is a prediction. A state's shares are as the DFT code divides it among the atoms, and another division would give other shares.", "zero_of_the_shifts": "The blank only adds HfO₂ to HfO₂, which should shift nothing, yet its vacuum step lies 0.26 ± 0.05 V from that of the stack with no layer, for an unknown cause. So the zero of these shifts is unsure by about that much, and those from the blank were mostly more negative than the measured ones.", "threshold_shift_of_all_cells_V": {"mean": -0.709, "standard_error": 0.071, "cells": 123, "mean_from_the_stack_with_no_layer": -0.44}, "r2SCAN": {"vacuum_step_hafnia_less_silica_eV": 0.154, "slab_gap_eV": 1.367, "highest_filled_state_shares": {"O": 0.94, "Si": 0.0, "Hf": 0.04, "Ce": 0.02, "Sr": 0.0}, "lowest_empty_state_shares": {"O": 0.04, "Si": 0.0, "Hf": 0.0, "Ce": 0.95, "Sr": 0.0}, "threshold_shift_V": -2.153, "largest_force_left_eV_per_angstrom": 0.09, "dopants": {"Ce": {"effective_coordination_number": 4.89, "oxygen_bond_angstrom": 2.212, "share_of_its_oxygens_on_Si": 0.05, "share_of_its_oxygens_on_Hf": 0.95}, "Sr": {"effective_coordination_number": 5.72, "oxygen_bond_angstrom": 2.546, "share_of_its_oxygens_on_Si": 0.25, "share_of_its_oxygens_on_Hf": 0.8}}, "Si_O_Si_bridges": 46, "oxygens_on_one_Si": 4, "O_O_bonds": 0}, "HSE06_on_that_structure": {"vacuum_step_hafnia_less_silica_eV": 0.188, "slab_gap_eV": 2.876}, "structure_from_the_learned_potentials": {"cell_angstrom": [10.5, 10.5, 29.0], "elements": "O O O O Si O O Si O O O Si O O Si O O Si O O O O O O O O O O Si O Si O Si O O Si O Si O O O O Si O Si O O Si O O Si Si Si O O Si O O O O O Si Si O Si Si O Si Si Si O O O O O O O O O O O Hf Hf O Hf Hf O O O O O O O O O O O O O Hf O Hf O Hf O O O Hf O O O O Hf O O O O O Hf O Hf O Hf Hf Hf Hf Hf Hf Hf Hf O O O Hf Hf O O Hf O O O Hf O Hf O O Ce O O O O O O Sr Sr Sr Sr Ce O Ce O O O Ce", "tags": "10111101010011110011001101001001100010001001010101010111000000010100100111211111222121211122212122222212121112221111221211211111212212222222111211111111111111111111", "positions_angstrom": [[0.857, 1.679, 9.915], [8.316, 8.392, 5.318], [4.341, 5.825, 12.233], [1.224, 8.749, 13.879], [1.023, 1.796, 11.521], [8.467, 4.606, 12.008], [6.318, 6.711, 5.14], [3.834, 2.14, 11.535], [1.421, 1.264, 5.394], [6.188, 0.401, 10.404], [6.534, 1.057, 5.819], [5.37, 5.598, 5.832], [4.136, 9.404, 9.996], [4.214, 5.128, 9.506], [8.557, 8.784, 11.384], [1.075, 0.347, 12.234], [9.181, 1.003, 5.46], [1.27, 0.757, 8.691], [7.977, 10.122, 12.132], [7.979, 2.091, 11.026], [0.269, 9.429, 5.595], [5.67, 9.144, 5.627], [7.909, 7.379, 11.94], [3.037, 7.391, 8.962], [2.613, 5.385, 7.435], [6.454, 5.475, 10.751], [7.86, 4.992, 7.996], [8.038, 2.604, 7.177], [4.885, 5.049, 10.96], [3.978, 0.631, 5.595], [2.709, 4.539, 6.051], [8.976, 6.153, 9.95], [2.689, 8.706, 9.863], [3.137, 3.019, 6.348], [5.168, 0.045, 7.892], [8.206, 8.943, 8.219], [1.542, 9.723, 9.292], [0.126, 0.5, 5.977], [1.202, 4.577, 5.458], [2.591, 0.856, 7.764], [10.232, 2.598, 12.134], [9.595, 8.329, 7.64], [6.825, 8.054, 5.901], [4.858, 3.447, 11.461], [2.78, 1.459, 6.263], [3.936, 1.488, 10.027], [8.992, 4.563, 5.656], [7.932, 5.947, 11.183], [10.44, 6.802, 5.666], [2.318, 2.72, 11.736], [10.389, 5.257, 6.139], [1.035, 9.186, 12.362], [3.793, 6.082, 8.275], [10.123, 8.738, 11.693], [9.542, 3.672, 9.769], [7.048, 0.92, 11.661], [3.939, 5.173, 5.163], [8.042, 10.459, 7.653], [7.034, 8.044, 7.53], [0.086, 0.824, 7.59], [4.993, 6.322, 7.232], [9.786, 8.22, 6.025], [7.77, 4.099, 6.646], [8.202, 8.929, 9.817], [9.235, 4.966, 8.866], [4.86, 0.243, 9.489], [6.305, 4.276, 5.988], [5.329, 0.082, 6.269], [9.037, 3.267, 11.242], [7.97, 1.132, 6.542], [10.423, 5.112, 7.774], [2.209, 8.448, 11.43], [3.543, 0.691, 16.127], [2.09, 3.469, 20.307], [5.948, 7.026, 23.806], [4.856, 3.498, 20.309], [5.154, 2.041, 18.092], [4.879, 7.049, 20.2], [0.144, 8.831, 17.936], [5.064, 9.268, 14.651], [8.711, 1.775, 22.044], [1.991, 8.772, 23.432], [4.577, 0.023, 22.333], [10.308, 1.712, 18.08], [9.825, 3.525, 22.333], [5.596, 5.211, 19.545], [5.989, 5.269, 21.85], [9.925, 3.564, 20.248], [5.909, 7.359, 17.344], [5.192, 5.89, 14.984], [8.39, 7.021, 23.858], [3.138, 0.022, 23.857], [3.462, 5.273, 22.045], [3.488, 5.144, 18.711], [0.698, 7.024, 23.804], [2.128, 10.441, 19.446], [5.948, 3.522, 23.808], [0.741, 8.771, 21.847], [3.139, 3.522, 23.86], [1.99, 5.272, 23.432], [8.39, 0.022, 23.856], [7.243, 8.771, 23.434], [7.735, 7.686, 15.408], [1.991, 1.77, 23.432], [10.041, 6.851, 20.203], [0.739, 5.273, 21.846], [10.035, 10.403, 20.158], [1.013, 8.728, 19.76], [5.089, 9.587, 17.734], [3.462, 1.774, 22.044], [8.713, 8.772, 22.043], [8.71, 5.274, 22.042], [0.004, 4.653, 16.396], [7.293, 3.805, 19.524], [0.068, 6.371, 15.425], [1.876, 3.976, 16.066], [8.39, 3.524, 23.86], [5.989, 1.764, 21.85], [4.887, 0.821, 14.649], [0.738, 1.764, 21.848], [1.697, 5.349, 19.867], [7.305, 6.474, 19.548], [7.242, 1.771, 23.434], [6.857, 5.968, 16.297], [3.814, 0.51, 18.307], [8.957, 5.208, 19.415], [1.026, 1.959, 19.708], [6.387, 9.096, 16.232], [4.576, 3.524, 22.336], [6.214, 1.995, 19.838], [3.139, 7.022, 23.858], [5.99, 8.77, 21.85], [4.942, 0.224, 20.108], [9.827, 0.023, 22.331], [7.242, 5.272, 23.434], [3.462, 8.772, 22.043], [0.698, 3.524, 23.802], [4.577, 7.024, 22.333], [5.949, 0.024, 23.806], [0.698, 0.023, 23.804], [6.688, 0.609, 15.676], [9.266, 0.012, 18.287], [7.651, 1.004, 18.898], [9.827, 7.023, 22.331], [8.578, 5.203, 17.34], [7.328, 4.338, 14.992], [3.716, 3.733, 17.152], [4.029, 1.143, 12.768], [2.456, 2.108, 18.127], [9.727, 3.016, 15.628], [5.808, 4.668, 17.521], [6.531, 1.547, 13.047], [7.878, 9.097, 17.736], [3.604, 7.533, 13.823], [1.191, 1.492, 16.07], [7.503, 2.808, 17.062], [8.656, 1.328, 14.308], [9.894, 8.264, 15.872], [9.68, 10.389, 15.976], [6.245, 8.462, 19.403], [4.797, 2.906, 15.08], [2.249, 7.274, 19.851], [0.417, 5.091, 18.346], [5.713, 4.245, 13.791]]}, "structure_after_r2SCAN": {"cell_angstrom": [10.5, 10.5, 29.0], "elements": "O O O O Si O O Si O O O Si O O Si O O Si O O O O O O O O O O Si O Si O Si O O Si O Si O O O O Si O Si O O Si O O Si Si Si O O Si O O O O O Si Si O Si Si O Si Si Si O O O O O O O O O O O Hf Hf O Hf Hf O O O O O O O O O O O O O Hf O Hf O Hf O O O Hf O O O O Hf O O O O O Hf O Hf O Hf Hf Hf Hf Hf Hf Hf Hf O O O Hf Hf O O Hf O O O Hf O Hf O O Ce O O O O O O Sr Sr Sr Sr Ce O Ce O O O Ce", "tags": "10111101010011110011001101001001100010001001010101010111000000010100100111211111222121211122212122222212121112221111221211211111212212222222111211111111111111111111", "positions_angstrom": [[0.958, 1.732, 9.894], [8.316, 8.392, 5.318], [4.322, 5.756, 12.254], [1.479, 8.808, 13.813], [1.115, 1.791, 11.5], [8.44, 4.515, 11.92], [6.318, 6.711, 5.14], [3.967, 2.076, 11.546], [1.421, 1.264, 5.394], [6.266, 0.351, 10.366], [6.534, 1.057, 5.819], [5.37, 5.598, 5.832], [4.172, 9.376, 9.955], [4.2, 5.148, 9.522], [8.643, 8.704, 11.384], [1.066, 0.321, 12.171], [9.181, 1.003, 5.46], [1.27, 0.757, 8.691], [8.095, 10.068, 12.085], [8.163, 1.97, 10.852], [0.269, 9.429, 5.595], [5.67, 9.144, 5.627], [7.942, 7.329, 11.931], [3.033, 7.413, 8.878], [2.613, 5.385, 7.435], [6.441, 5.49, 10.723], [7.86, 4.992, 7.996], [8.038, 2.604, 7.177], [4.883, 5.027, 10.981], [3.978, 0.631, 5.595], [2.709, 4.539, 6.051], [8.98, 6.14, 9.946], [2.713, 8.706, 9.805], [3.137, 3.019, 6.348], [5.168, 0.045, 7.892], [8.206, 8.943, 8.219], [1.544, 9.73, 9.273], [0.126, 0.5, 5.977], [1.202, 4.577, 5.458], [2.591, 0.856, 7.764], [10.334, 2.636, 12.065], [9.595, 8.329, 7.64], [6.825, 8.054, 5.901], [4.942, 3.406, 11.412], [2.78, 1.459, 6.263], [3.99, 1.455, 10.02], [8.992, 4.563, 5.656], [7.922, 5.906, 11.164], [10.44, 6.802, 5.666], [2.445, 2.62, 11.82], [10.389, 5.257, 6.139], [1.144, 9.153, 12.306], [3.793, 6.082, 8.275], [10.2, 8.629, 11.758], [9.612, 3.666, 9.708], [7.214, 0.865, 11.565], [3.939, 5.173, 5.163], [8.042, 10.459, 7.653], [7.034, 8.044, 7.53], [0.086, 0.824, 7.59], [4.993, 6.322, 7.232], [9.786, 8.22, 6.025], [7.77, 4.099, 6.646], [8.28, 8.887, 9.813], [9.235, 4.966, 8.866], [4.909, 0.216, 9.494], [6.305, 4.276, 5.988], [5.329, 0.082, 6.269], [9.107, 3.221, 11.161], [7.97, 1.132, 6.542], [10.423, 5.112, 7.774], [2.246, 8.417, 11.341], [4.083, 0.212, 15.932], [2.95, 3.448, 19.59], [6.811, 6.985, 23.487], [5.659, 3.476, 19.937], [5.807, 1.843, 17.814], [5.742, 7.031, 19.905], [0.894, 8.815, 17.612], [5.68, 9.053, 14.418], [9.573, 1.733, 21.724], [2.853, 8.73, 23.113], [5.44, -0.018, 22.014], [10.995, 1.694, 17.758], [10.687, 3.483, 22.014], [6.453, 5.207, 19.225], [6.851, 5.228, 21.531], [10.804, 3.523, 19.924], [6.705, 7.175, 17.087], [5.874, 5.824, 14.696], [9.252, 6.979, 23.539], [4.001, -0.019, 23.537], [4.324, 5.232, 21.725], [4.326, 5.303, 18.472], [1.56, 6.983, 23.485], [2.912, 10.332, 19.256], [6.811, 3.481, 23.488], [1.603, 8.729, 21.528], [4.001, 3.481, 23.541], [2.852, 5.231, 23.113], [9.252, -0.02, 23.537], [8.105, 8.73, 23.114], [8.45, 7.535, 15.102], [2.853, 1.729, 23.113], [10.923, 6.78, 19.878], [1.601, 5.232, 21.527], [10.813, 10.38, 19.83], [1.756, 8.674, 19.452], [5.855, 9.383, 17.506], [4.324, 1.732, 21.724], [9.575, 8.73, 21.724], [9.572, 5.232, 21.723], [0.814, 4.607, 16.059], [8.133, 3.723, 19.188], [1.0, 6.371, 15.168], [2.655, 3.884, 15.869], [9.252, 3.483, 23.54], [6.851, 1.723, 21.531], [5.4, 0.592, 14.511], [1.601, 1.722, 21.529], [2.446, 5.405, 19.554], [8.178, 6.419, 19.244], [8.104, 1.729, 23.115], [7.55, 5.787, 15.969], [4.518, 0.276, 18.032], [9.754, 5.131, 19.062], [1.746, 1.906, 19.358], [7.075, 8.908, 15.938], [5.438, 3.482, 22.017], [6.934, 1.896, 19.516], [4.001, 6.981, 23.538], [6.852, 8.729, 21.53], [5.749, 0.128, 19.831], [10.69, -0.018, 22.012], [8.104, 5.231, 23.115], [4.324, 8.731, 21.724], [1.561, 3.483, 23.483], [5.439, 6.983, 22.014], [6.811, -0.018, 23.486], [1.56, -0.019, 23.485], [7.245, 0.44, 15.423], [10.005, -0.036, 17.952], [8.365, 0.885, 18.598], [10.689, 6.982, 22.012], [9.341, 5.136, 16.963], [7.805, 4.011, 14.745], [4.323, 3.586, 17.312], [4.286, 1.05, 12.722], [3.107, 1.796, 17.74], [10.467, 2.994, 15.271], [6.552, 4.521, 17.244], [6.788, 1.57, 12.935], [8.638, 8.988, 17.414], [3.961, 7.338, 14.018], [1.89, 1.41, 15.685], [8.297, 2.733, 16.828], [9.15, 1.316, 14.108], [10.547, 8.196, 15.644], [10.26, 10.372, 15.73], [7.098, 8.446, 19.14], [5.187, 2.652, 15.04], [3.064, 7.292, 19.473], [1.184, 5.104, 18.004], [6.026, 3.982, 13.734]]}, "run_times": ["melt and quench of 2 cells with the learned potential PET-MAD, 64 runs (164 atoms): 2,319 to 6,924 s each on 4 vCPUs (AMD EPYC, Intel Xeon).", "r²SCAN relaxation, 128 runs (164 atoms): 512 to 8,379 s each on 16 vCPUs (AMD EPYC, Intel Xeon).", "HSE06 single point, 4 runs (164 atoms): 915 to 1,430 s each on 16 vCPUs (Intel Xeon)."]}